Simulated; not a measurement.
{"step": "Co(acac)3* → Co(acac)2* + acac*", "covered_by": "I*, 6 in the cell, or 4.0 a nm²", "abbreviations": {"acac": "acetylacetonate, C5H7O2"}, "face": "CoSi₂(111)", "about": "Part of a network of reactions for the thermal atomic layer deposition of CoSi2 on itself. In rev-vdW-DF2 it had the lowest surface energy of 18 endings of 9 low-index faces that aren't polar, each in its smallest cell, at chemical potentials midway between those of the film's equilibria with its two neighbouring solids. In rev-vdW-DF2's tests of this slab with Cl, CO and an adatom, a finer k-mesh than the energies' moved an energy of adsorption by up to 0.02 eV (1.6%), a wider cell (where the site was the same) by 0.01 eV (1.2%), and more held layers by 0.09 eV (7.5%), where the percentages are of those energies' mean size.", "method": "Plane-wave PAW DFT in our DFT code. rev-vdW-DF2 made the structures and vibrations, from starts that learned potentials proposed, and r²SCAN+rVV10, optB88-vdW and RPBE are single points on those structures. optB88-vdW is close kin to rev-vdW-DF2, so their agreement shows little. RPBE has no dispersion, so it binds large fragments too weakly, to the slab and to each other. A star marks what is adsorbed. Energies are electronic, with no zero-point energy unless they say so. PET-MAD ran with D3 dispersion. The slab is Co48Si96, with its lowest 72 atoms held, in a cell of 1.49 nm² by 32.5 Å, with a dipole correction. Its k-mesh is 2×2 shifted for structures and 3×3 shifted for energies, which are extrapolated from a Gaussian smearing of 0.2 eV. Each energy had a search for lower electronic states. rev-vdW-DF2's also tested for a magnet, and the other methods have spin only where it found one. In a bond or a structure the slab's atoms are marked (s) and the layer's (l), and z is from the slab's highest atom under the layer alone. Atoms count as bonded within 1.22 times the sum of their covalent radii plus 0.1 Å, and hollows of different stacking aren't told apart. Wavenumbers are with the slab held still, so by the reduced mass the stretch of a bond to one of its atoms is too low, by up to about half where that atom is much the lighter. The layer is held still too, so the stretch of a heavy atom's bond to one of its light atoms can be several times too low. The layer's copies are spectators, and whatever the equation names is added to them. Every structure has that same count, which stay whole on the slab but are arranged anew, and its energy is taken against the layer alone, as its own search arranged it, which needn't be the lowest way. What is added can squeeze the spectators into the rest of a small cell, which can cost more than on a wide face at this coverage. Only a metal atom that is added, bare or in a complex, may bond to spectators, and not if one of its ligands is their like. Any other bond to one counts as another species, and so as another step. Whether such a layer would form, or last at a process's temperature, isn't tested here. Each reactant and product is at its lowest found, in a cell of its own with the whole layer. But Co(acac)3* was sought by landing the free molecule, so a lower form may lie behind a barrier. A path may pass through such a form, and the values still count from the given one.", "the_layer_alone_in_rev-vdW-DF2": {"copies_by_their_bonds": {"I to 1 Co and 1 Si": 6}}, "search": "The learned potential PET-MAD began 64 scans, tried tops in 96 further arrangements of the spectators, and refined the lowest. DFT tried 3 of its lowest paths, and a lower one may exist. Moves between sites, of the spectators too, are taken to be faster than the step.", "known_errors": ["Against 15 barriers of small molecules on Ru, Rh, Ir and NiAl, derived from measurements (three are those of functionals that match molecular beams, one of them RPBE), the mean absolute error was 0.41 eV (46% of the mean size) in rev-vdW-DF2, 0.50 (55%) in r²SCAN+rVV10, 0.35 (39%) in optB88-vdW and 0.16 (18%) in RPBE. On average rev-vdW-DF2 put the 7 from the gas 0.56 eV (77%) too low, the 5 splittings on the surface 0.29 eV (31%) too low and the 3 recombinations 0.28 eV (22%) too high. In rev-vdW-DF2, 29 differences between them of over 0.2 eV (0.87 on average) were 58% off, and 86% had the right sign. So rev-vdW-DF2 missed our pass mark (0.2 eV and 25%, with differences under 50% off and 85% right in sign). RPBE met it. Trends between faces are barely tested. No measured case had a halogen, a precursor or a large ligand, or was on Mo or a silicide.", "In all 26 whole reactions that were checked against tabulated enthalpies (of metal halides, carbonyls and RuO₄), all four methods put the way from the gaseous precursor to the film too far uphill, by a mean 1.6 to 1.9 eV a molecule (47% to 57% of the mean size). Their spread doesn't show this error, and how it's shared among the steps is unknown.", "That check is of clean faces. Among spectators only two values were checked, water's binding among O on Ru and CO's barrier to burning among O on Rh (with 0.44 of a layer, against the measured 0.5), and the mean absolute error was 0.18 eV (20% of the mean size) in rev-vdW-DF2, 0.33 (37%) in r²SCAN+rVV10, 0.18 (21%) in optB88-vdW and 0.27 (30%) in RPBE. These are too few for a pass.", "A lower arrangement may exist. A fragment that is no step's reactant has seldom had such a start.", "Of 161 random states and tops on covered faces, a search twice as long from another seed found one lower by over 0.1 eV for 29 (18%), by 1.12 eV at most, and only a higher one for 25. It found one for 1 of the 2 that had none.", "In 14 random cases with no spin in the narrower cells, VASP's r²SCAN+rVV10 gave the saddles' heights over their two ends within 0.008 eV of this program's on average (1.0% of their mean size), and 0.04 eV at worst."], "outcome": "On the lowest proposed path DFT couldn't converge this step's saddle, so the barrier is only an estimate, which may be too high or too low. The top is no stationary point: DFT relaxed it with its reacting coordinates held where PET-MAD's path was highest, and with springs on any other bond within the adsorbate that was about to part. Its distances from the slab were held too, as a first relaxation slid away from that point or was otherwise unsound. ", "top_above_the_reactants_eV": {"clean": {"rev-vdW-DF2": 0.71, "r²SCAN+rVV10": 1.0, "optB88-vdW": 0.58, "RPBE": 0.05}}, "top_above_the_free_molecule_eV": {"clean": {"rev-vdW-DF2": -0.22, "r²SCAN+rVV10": -0.28, "optB88-vdW": -0.5, "RPBE": 1.59}}, "in_rev-vdW-DF2": {"apart": {"Co(acac)3*": "it lies clear of the slab"}, "at_the_top": {"bonds_to_the_slab_Å": "none, and the nearest contact is 2.81 Å", "own_bonds_Å": {"C2–C6": 1.5, "Co1–O7": 1.87, "C6–O7": 1.28, "C6–C8": 1.4, "C8–C10": 1.39, "C10–C11": 1.5, "Co1–O15": 1.88, "C10–O15": 1.28, "C16–C20": 1.51, "Co1–O21": 2.04, "C20–O21": 1.3, "C20–C22": 1.38, "C22–C24": 1.44, "C24–C25": 1.51, "C24–O29": 1.25, "C30–C34": 1.5, "Co1–O35": 1.85, "C34–O35": 1.28, "C34–C36": 1.4, "C36–C38": 1.4, "C38–C39": 1.51, "Co1–O43": 1.85, "C38–O43": 1.28}, "bader_charge_e": -0.37, "bader_charges_e": {"Co1": 1.35, "C2": -0.0, "C6": 0.76, "O7": -1.07, "C8": -0.04, "C10": 0.72, "C11": 0.02, "O15": -1.04, "C16": 0.01, "C20": 0.72, "O21": -1.13, "C22": -0.07, "C24": 0.88, "C25": -0.01, "O29": -1.13, "C30": 0.01, "C34": 0.73, "O35": -1.07, "C36": -0.06, "C38": 0.75, "C39": 0.02, "O43": -1.07}, "work_function_eV": {"the_layer_alone": 4.58, "with_it": 4.0}, "moment_of_the_cell_μB": 0.35, "wavenumbers_cm-1": "49i 20 33 40 49 51 57 62 67 68 72 78 81 97 101 113 135 137 144 152 164 169 178 188 191 196 203 217 234 243 252 270 286 322 344 362 364 406 419 432 452 472 491 532 535 554 613 622 638 639 649 655 680 688 748 761 768 902 920 932 937 941 942 991 992 999 1000 1002 1007 1010 1011 1013 1015 1016 1023 1176 1176 1178 1208 1271 1274 1317 1333 1338 1341 1346 1347 1374 1389 1391 1402 1407 1409 1411 1416 1417 1417 1420 1424 1432 1444 1446 1489 1506 1514 1525 1537 1569 2923 2930 2935 2937 2950 2954 2987 2991 2993 3001 3010 3012 3028 3030 3037 3041 3048 3050 3083 3109 3113", "to_the_nearest_spectators_Å": ["O21–I(l) 2.79", "H26–I(l) 3.01", "O35–I(l) 3.35"]}}, "notes": ["Co(acac)3* is bound differently on the clean face (C to 1 Si; C to 1 Co; O to 1 Si), so the two faces' values are of unlike states.", "On the clean face, the reactants are still whole on both sides of the saddle, so it only changes how they're bound. ", "In RPBE the reactant lies above the free molecule at this structure, so barriers and rates from that state mean little there."], "run_times": ["a search for a fragment's layers with the learned potential PET-MAD (158 atoms): 3,680 s on 16 vCPUs (AMD EPYC).", "anneals by molecular dynamics, and relaxations with a learned potential, and not DFT (150 atoms): 153 s on one shared H100.", "relaxations with a learned potential, and not DFT (150 atoms): 2 s on one shared H100.", "rev-vdW-DF2 relaxation of a slab in our DFT code, 4 runs (150 atoms): 108 to 171 s each on 16 vCPUs (AMD EPYC).", "rev-vdW-DF2 single point on a slab in our DFT code, with a search for lower electronic states, 3 runs (150 atoms): 118 to 2,638 s each on 16 vCPUs (AMD EPYC, Intel Xeon).", "a search for a fragment's poses with the learned potential PET-MAD (187 atoms): 3,023 s on 16 vCPUs (AMD EPYC).", "a search for a step's saddles with the learned potential PET-MAD, 2 runs (187 to 193 atoms): 8,340 to 10,581 s each on 16 vCPUs (AMD EPYC).", "a search for a fragment's poses among spectators with the learned potential PET-MAD (193 atoms): 1,236 s on 16 vCPUs (AMD EPYC).", "rev-vdW-DF2 search for a saddle and its ends in our DFT code, with the learned potential PET-MAD choosing the steps (193 atoms): 39,633 s on 16 vCPUs (Intel Xeon).", "r²SCAN+rVV10 single point on a slab in our DFT code, with a search for lower electronic states (150 atoms): 717 s on 16 vCPUs (Intel Xeon).", "optB88-vdW single point on a slab in our DFT code, with a search for lower electronic states (150 atoms): 332 s on 16 vCPUs (Intel Xeon).", "RPBE single point on a slab in our DFT code, with a search for lower electronic states (150 atoms): 85 s on 16 vCPUs (AMD EPYC).", "rev-vdW-DF2 relaxation of a held top in our DFT code, with the learned potential PET-MAD choosing the steps (193 atoms): 1,698 s on 16 vCPUs (Intel Xeon).", "rev-vdW-DF2 single point on a slab in our DFT code, with a search for lower electronic states (193 atoms): 1,871 s on 32 vCPUs (Intel Xeon).", "r²SCAN+rVV10 single point on a slab in our DFT code, with a search for lower electronic states (193 atoms): 2,639 s on 32 vCPUs (Intel Xeon).", "optB88-vdW single point on a slab in our DFT code, with a search for lower electronic states (193 atoms): 800 s on 32 vCPUs (AMD EPYC).", "RPBE single point on a slab in our DFT code, with a search for lower electronic states (193 atoms): 950 s on 32 vCPUs (Intel Xeon).", "rev-vdW-DF2 force constants of an adsorbate by finite differences in our DFT code, 8 runs (193 atoms): 3,190 to 9,253 s each on 16 vCPUs (AMD EPYC, Intel Xeon)."]}